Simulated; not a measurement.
{"film": "MoSi2", "face": "tetragonal MoSi₂(112)", "precursor": "MoF6", "co_reactants": ["SiH3CH3"], "about": "A calculated cycle of thermal atomic layer deposition (ALD), in growth on one face of the film itself, so it says nothing of nucleation on another material. Its values are calculated, and use a measurement only where they say so. The precursor and the process may never have been tried, and volatility wasn't calculated. * marks an adsorbed species, (g) a gas and (s) a solid. Formulas show which atoms are joined, and no multiple bonds.", "caveat": "In rev-vdW-DF2's tests of this slab with Cl, CO and an adatom, a finer k-mesh than the energies' moved an energy of adsorption by up to 0.02 eV (1.8%), a wider cell (where the site was the same) by 0.03 eV (2.3%), and more held layers by 0.09 eV (7.4%), where the percentages are of those energies' mean size. Its outer atoms shift off their symmetric places, in patterns that lie within 0.02 eV a cell of one another. The film is taken to be this form of the crystal, though it may grow in another, or be amorphous.", "series": ["Thermal ALD on tetragonal MoSi₂(112) with SiH3CH3, in which the metal's precursor changes", "Thermal ALD on tetragonal MoSi₂(112) from MoF6, in which the co-reactant changes", "Thermal ALD from MoF6 and SiH3CH3, in which the film or its face changes"], "conditions": "MoF6 at 10 Pa for 2 s, then SiH3CH3 at 100 Pa for 10 s, each followed by 5 s in vacuum.", "method": {"slab": "The slab was cut from the crystal at rev-vdW-DF2's lattice (a = 3.215, c = 7.867 Å), and is 8.3 Å thick, with its lowest 57% of atoms held and Si outermost. In rev-vdW-DF2 it had the lowest surface energy of 19 endings of 9 low-index faces that aren't polar, each in its smallest cell, at chemical potentials midway between those of the film's equilibria with its two neighbouring solids.", "dft": "Plane-wave PAW DFT in our DFT code. Each adsorbed fragment and each step was calculated alone on a slab about 11 to 14 Å wide. Learned potentials proposed poses and paths, and rev-vdW-DF2 gave the structures and the adsorbates' harmonic vibrations. r²SCAN+rVV10, optB88-vdW and RPBE are single points on those. optB88-vdW is close kin to rev-vdW-DF2, so their agreement shows little. RPBE has no dispersion, and can leave a molecule unbound on those structures, which acts as a false barrier to its landing, so its kinetics means little for bulky precursors.", "network": "The steps were listed by rule: the loss of each ligand, the scissions of small fragments, chosen transfers of H and of ligands, and the ways to volatile products. A step outside that list may be faster. A metal complex or silane that any of our cycles doses is taken only in the pose in which it lands, even where a step makes it on the face. Some have a form that is lower by 0.2 to about 2 eV, so such a step can be far too slow. No step here joins C* to C2*, which can matter. ", "rates": "Harmonic transition-state theory, on the adsorbates' own modes less a saddle's lowest, with those under 50 cm⁻¹ raised to that, and ideal gases with their full entropy. There's no tunnelling, and equivalent paths count once. Diffusion and a molecule's landing in its adsorbed state are assumed to have no barrier. An atom joins or leaves a solid, with no barrier, as a bare adatom. On a flat face a lone one usually lies well above the solid, so the last ligand may leave more easily at a real step or island. A metal atom can also do so with one of the face's O, as at a kink, and in a further run with one halogen. Either can give etching, which may or may not be real. Where DFT's layers of a compound film's own elements, or of Al or Zn, gather into islands, atoms also pass straight between those and the solids, which can speed etching as well as growth, though a step's values are a lone adatom's. Other atoms first have to leave theirs.", "simulation": "Our own mean-field rate equations, with 15 sites a nm² and nothing fitted to measurements, ran from the clean face for up to 100 cycles. Residues can go on building up for thousands, so even a growth that isn't marked as still changing may later fall, or stop. By-products never return, one with a metal, Si or B but no C or H leaves no faster than its vapour pressure in that functional allows (where it isn't also a reactant, and the calculated solids and 100 Pa of O2 can make it up; RPBE's is often many powers of ten above the others', and can give false etching), and the face keeps its structure. In a cycle, residues stay on top and block the face, and a solid that their chemical potentials favour is only noted. The precursor was also run by itself, on the steps that all its cycles on this face share, and once more with its metal's carbides, nitrides, oxides and phosphides free to grow and one atomic layer of the film within reach. Any carbon of its own can also become graphite, with no barrier, in a third such run, and in no other. In those three its own O, and its N except on a nitride, are crowded as its other fragments are. No other solid has a surface of its own, so the model can miss the growth of an oxide that ends a real window. The cycles ended sooner only where they repeated exactly, or were very slow to integrate. Any others are marked as still changing if their deposit varied by over 5% plus 0.005 atoms a nm² in the last 30, unless they swing. A swing's mean can depend on the time steps. The metal and each calculated compound of the film's two elements can grow, with no barrier to nucleation or to mixing, though a bare metal atom reaches a compound only through its pure solid, and one atomic layer of the earlier film can react in each cycle, or in the whole of a reactant's run by itself. Many windows rest on that depth. Si or B that nothing takes up stays adsorbed, so its dose limits itself by assumption. Bare foreign adatoms that are under 1e-20 a site name no solid, unless the face also holds islands of them, or bare carbon chains.", "crowding": "A fragment's binding weakens as in DFT's layers of it, or of one with the same two or more atoms other than H, and steeply beyond the densest, which a small cell can make too sharp for a large ligand. Any other, and NH3, is raised by the layer's spreading pressure times its van der Waals footprint, and if it's volatile by at most its binding. Any attraction in DFT's layers is left out, unless single atoms gather into islands. A gas with a calculated vapour pressure counts as volatile above 1e-4 Pa, a sharp switch that can itself start or stop the growth. Only this cycle's own layers lend their curves, so another cycle on this face may crowd the same fragment differently. A molecule that may lie on top of the layer takes almost no room, so one that evaporates slowly can pile up past a layer. A metal complex's saddle is raised as its reactants are, and any other by the mean of its two sides. There are no hydrogen bonds between unlike species, so NH3 and H2O are hindered too much. In 5678 of our rev-vdW-DF2 calculations of a fragment or a saddle in a layer of another, made after this rule was chosen, the mean rise was 0.52 eV, and 0.80 eV by this rule, whose mean error was 0.50 eV (77% of the rises' mean size). 40% of those layers were of O, CO, Cl or F, and 75% on pure metals. A full layer can jam, since a step's products need their whole size in it, which can give a false lack of growth. Growth can be very sensitive to those sizes: making one residue 7% smaller cut one cycle's a hundredfold, and giving fragments that differ only in H their own sizes, in place of one, moved some onsets by over 200 K, in several functionals alike. The model also assumes that H crowds only H, that bare metal atoms crowd only each other, that a co-reactant's own O, N, halogen, Si, B, Al or Zn species crowd only each other (but for O beside a halide or oxide precursor), and that all the rest crowd each other. In DFT's layers those groups do crowd each other. The assumption stands in for a real layer's defects and for reactions on top of it, so the groups' amounts can add up to more than a real face holds. One further run has a single group."}, "checks_against_measurements": ["This model missed our pass mark against published processes (70% of each outcome right, and temperatures within 50 K, better than guessing their median and 75% in order). So did an earlier version, whose cases guided its changes. It ran at its own doses, on flat faces, and is fitted to no case, but wasn't built blind to any. Growth counted, self-limited or not, at any temperature that the paper tried, unless one foreign solid stayed favoured. The figures are rev-vdW-DF2's. Its new cases are too few for a pass. Of 6 processes that grew the metal, it grew it in 3, but all of those are just old cases with one more dose. In 6 that grew an oxide or a nitride, it grew no metal, but nothing else either. For 7 precursors, its temperatures of decomposition were a mean 219 K from the published ones (42% of the absolute temperature; +162 K with its sign), or 120 K (23%; +40 K) if their carbon can become graphite, against 85 K for guessing their median. Many of the published ones are only upper bounds, and one is disputed. On the old cases, which are no test of the changes, it grew the metal in 19 of the 24 that did (RPBE in 4, and rev-vdW-DF2 in 2 if every adsorbate crowds every other), and wrongly in 3 of the 11 that didn't. It was off by 78 K (16%; +58 K) in 18 lowest reported temperatures of growth, against 47 K for guessing, and by 267 K (50%; +255 K) in 8 of decomposition, or 126 K (24%; +37 K) with graphite, against 86 K. Temperatures outside 50 to 650 °C count as those ends, and without graphite 9 of the 15 precursors didn't decompose below 650 °C. Most of the processes that grew the metal burn the ligands of Ru, Rh or Ir, and none confirms the model's growth from a chloride, or of a silicide or an aluminide.", "Against the tabulated enthalpies of 26 whole reactions of 12 precursors (halides, carbonyls and RuO₄), for each molecule of precursor, the mean absolute error was 1.57 eV (47% of the mean size) in rev-vdW-DF2, 1.59 (47%) in r²SCAN+rVV10, 1.94 (57%) in optB88-vdW and 1.76 (52%) in RPBE. Every one was too far uphill in every method, so the methods' spread doesn't show this error. VASP repeated three of them in all but RPBE, and was a further 0.05 to 0.36 eV uphill (2% to 13% of the error). In rev-vdW-DF2, 93 differences between them of over 0.3 eV (5.1 on average) were 15% off, and 95% had the right sign. So rev-vdW-DF2 missed our pass mark (0.5 eV and 15%). For 3 that burn two precursors' ligands, the mean absolute error was 5.53 eV (8.9% of the mean size) in rev-vdW-DF2, 4.46 (7.1%) in r²SCAN+rVV10, 5.67 (9.1%) in optB88-vdW and 4.88 (7.8%) in RPBE. So rev-vdW-DF2 missed our pass mark (the same).", "Against 15 barriers of small molecules on Ru, Rh, Ir and NiAl, derived from measurements (three are those of functionals that match molecular beams, one of them RPBE), the mean absolute error was 0.41 eV (46% of the mean size) in rev-vdW-DF2, 0.50 (55%) in r²SCAN+rVV10, 0.35 (39%) in optB88-vdW and 0.16 (18%) in RPBE. On average rev-vdW-DF2 put the 7 from the gas 0.56 eV (77%) too low, the 5 splittings on the surface 0.29 eV (31%) too low and the 3 recombinations 0.28 eV (22%) too high. In rev-vdW-DF2, 29 differences between them of over 0.2 eV (0.87 on average) were 58% off, and 86% had the right sign. So rev-vdW-DF2 missed our pass mark (0.2 eV and 25%, with differences under 50% off and 85% right in sign). RPBE met it. Trends between faces are barely tested. No measured case had a halogen, a precursor or a large ligand, or was on Mo or a silicide.", "Against 9 binding energies of H, O and small molecules on Ru, Rh and Ir, derived from measurements, the mean absolute error was 0.33 eV (29% of the mean size) in rev-vdW-DF2, 0.49 (43%) in r²SCAN+rVV10, 0.33 (29%) in optB88-vdW and 0.29 (25%) in RPBE. In rev-vdW-DF2, all of them were too strong. RPBE's error is mostly that of NH₃ and two alkanes, which it binds too weakly or not at all. In rev-vdW-DF2, 7 differences between them of over 0.2 eV (0.61 on average) were 25% off, and 100% had the right sign. So rev-vdW-DF2 missed our pass mark (0.2 eV and 25%, with differences under 50% off and 85% right in sign). Trends between faces are barely tested. No measured case had a halogen, a precursor or a large ligand, or was on Mo or a compound."], "this_network": {"fragments": 50, "steps": {"with a saddle": 67, "with no saddle on their lowest proposed path": 3, "with an estimated top": 5, "dropped, since a fragment of theirs falls apart by itself": 1}, "layers": 12}, "how_steps_are_given": "Each functional's list is the reaction energy and the barrier (electronic, in eV), and log10 of the rate constant per second at 200, 300 and 400 °C. All are for the bare face, and count from reactants that lie apart, so crowding changes them. A rate is the constant times each reactant's coverage, and a landing's is for one site at its dose's pressure. The bonds and the prefactor are rev-vdW-DF2's, and the prefactor goes with the electronic barrier at 300 °C. The lists of fastest steps rank only scissions, chosen transfers and desorption, and not additions or most other reverse steps, which may be faster.", "cycle": {"simulation": "rev-vdW-DF2's at 350 °C", "outcome": "self-limited growth; a dose converts or removes nearly all of the main solid within reach, so the amounts may depend on that assumed depth", "its last cycle's balance for each Mo atom, to two figures, without traces but with side reactions, which an endless supply of gas can make huge": "19 MoF6(g) + 8.9 SiH3CH3(g) → MoSi2(s) + 18 MoF5(g) + 0.19 MoF4(g) + 0.67 SiF3CH3(g) + 5 SiF4(g) + 0.068 SiHF3(g) + 0.67 C2H4(g) + 1.2 SiF2(g) + 1.3 C2H2(g) + 17 H2(g) + 4.2 CH3(g) + 0.051 CH4(g)", "route": "One closed route along that cycle's net flows, for one unit of MoSi2. Others run beside it, so its net reaction needn't be the balance.", "net": {"reaction": "MoF6(g) + 7/2 SiH3CH3(g) → MoSi2(s) + 3/2 SiF4(g) + 21/4 H2(g) + 7/2 CH3(g)", "electronic energy, and free energy at 200, 300 and 400 °C with each gas at 1 bar, in eV": {"rev-vdW-DF2": [-0.35, -4.1, -4.77, -5.44], "r²SCAN+rVV10": [-1.3, -5.05, -5.72, -6.4], "optB88-vdW": [0.06, -3.69, -4.36, -5.04], "RPBE": [-0.04, -3.79, -4.46, -5.13]}, "agreement": "The functionals agree on the sign at 300 °C, where they differ by up to 1.36 eV, or 28% of its mean size.", "by_other_methods": {"about": "Enthalpy at 298 K, partly from measurement. The gases and the solid's free atoms are in each method, in Gaussians, with rev-vdW-DF2's vibrations. The atoms condense by their elements' measured enthalpies of sublimation (CRC Handbook, 2000), and a compound forms from its elements in rev-vdW-DF2. It has no spin–orbit coupling, whose lowering of a heavy atom would put deposition further downhill. No rate or simulation uses it. Against the tabulated enthalpies of 12 reductions of gaseous halides and oxides by H₂, the mean absolute error was 0.46 eV (20% of the mean size) in ωB97M-V, 0.55 (23%) in ωB97M(2) and 0.35 (15%) in CCSD(T). So ωB97M-V missed our pass mark (0.5 eV and 15%). On the 26 reactions by which the slabs' methods were checked, the mean absolute error was 0.72 eV (21% of the mean size) in ωB97M-V, 0.85 (25%) in ωB97M(2) and 0.32 (9.4%) in CCSD(T). On the 3 that burn ligands, the mean absolute error was 1.68 eV (2.7% of the mean size) in ωB97M-V, 1.68 (2.7%) in ωB97M(2) and 0.32 (2.1%) in CCSD(T) (on the 1 that gave a value). No scored case had Rh or Ir.", "enthalpy_at_25_°C_eV": {"CCSD(T)": -3.99, "ωB97M-V": -2.89, "ωB97M(2)": -2.5}}}, "doses": [{"dose": "MoF6", "sum": "MoF6(g) + 3/2 Si* → Mo(s) + 3/2 SiF4(g)", "steps": [{"step": "MoF6(g) → MoF6*", "rev-vdW-DF2": [-2.46, 0.0, 3.7, 3.7, 3.7], "r²SCAN+rVV10": [-3.16, 0.0, 3.7, 3.7, 3.7], "optB88-vdW": [-2.69, 0.0, 3.7, 3.7, 3.7], "RPBE": [-1.92, 0.0, 3.7, 3.7, 3.7]}, {"step": "MoF6* → MoF5* + F*", "rev-vdW-DF2": [-1.19, 9.2, 9.8, 10.2], "r²SCAN+rVV10": [-1.44, 0.43, 8.1, 8.9, 9.5], "optB88-vdW": [-1.14, 0.35, 9.0, 9.6, 10.1], "RPBE": [-0.88, 0.4, 8.5, 9.2, 9.7], "bonds_at_the_saddle": "Mo–F 3.31 Å", "log10_prefactor": 12.7}, {"step": "MoF5* → MoF4* + F*", "note": "In DFT further bonds parted beyond its top.", "rev-vdW-DF2": [-0.96, 0.16, 10.9, 11.2, 11.4], "r²SCAN+rVV10": [-0.97, 0.27, 9.8, 10.3, 10.6], "optB88-vdW": [-0.94, 0.16, 10.9, 11.2, 11.4], "RPBE": [-1.08, 0.19, 10.5, 10.9, 11.1], "bonds_at_the_saddle": "Mo–F 2.96 Å", "log10_prefactor": 12.6}, {"step": "MoF4* → MoF3* + F*", "rev-vdW-DF2": [-1.14, 0.09, 11.4, 11.6, 11.7], "r²SCAN+rVV10": [-0.86, 0.23, 9.9, 10.3, 10.6], "optB88-vdW": [-1.03, 0.1, 11.3, 11.5, 11.6], "RPBE": [-1.03, 0.24, 9.8, 10.3, 10.6], "bonds_at_the_saddle": "Mo–F 2.27 Å", "log10_prefactor": 12.3}, {"step": "MoF3* → MoF2* + F*", "note": "In DFT further bonds parted beyond its top.", "rev-vdW-DF2": [-0.35, 0.06, 12.3, 12.5, 12.5], "r²SCAN+rVV10": [-0.31, 0.1, 12.0, 12.1, 12.3], "optB88-vdW": [-0.5, 0.04, 12.5, 12.6, 12.7], "RPBE": [-0.39, 0.02, 12.8, 12.8, 12.8], "bonds_at_the_saddle": "Mo–F 2.65 Å", "log10_prefactor": 13.0}, {"step": "MoF2* → MoF* + F*", "note": "Its lowest proposed path had no saddle. Any further barrier is the height of a pose on that path over the lowest one.", "rev-vdW-DF2": [-2.16, 0.0, 13.0, 13.1, 13.1], "r²SCAN+rVV10": [-2.35, 0.0, 13.0, 13.1, 13.1], "optB88-vdW": [-2.0, 0.0, 13.0, 13.1, 13.1], "RPBE": [-2.42, 0.0, 13.0, 13.1, 13.1], "log10_prefactor": 13.1}, {"step": "MoF* → Mo* + F*", "rev-vdW-DF2": [0.08, 0.64, 5.5, 6.7, 7.5], "r²SCAN+rVV10": [0.02, 0.63, 5.7, 6.8, 7.6], "optB88-vdW": [0.08, 0.65, 5.4, 6.6, 7.4], "RPBE": [0.11, 0.72, 4.7, 6.0, 6.9], "bonds_at_the_saddle": "Mo–F 2.05 Å", "log10_prefactor": 12.3}, {"step": "Si* + F* → SiF*", "times": "3/2", "rev-vdW-DF2": [0.63, 1.27, -0.7, 1.7, 3.3], "r²SCAN+rVV10": [0.6, 1.49, -3.0, -0.2, 1.7], "optB88-vdW": [0.64, 1.28, -0.7, 1.7, 3.3], "RPBE": [0.65, 1.35, -1.5, 1.0, 2.8], "bonds_at_the_saddle": "F–Si 1.80 Å", "log10_prefactor": 12.9}, {"step": "SiF* + F* → SiF2*", "times": "3/2", "rev-vdW-DF2": [0.12, 0.74, 4.3, 5.7, 6.7], "r²SCAN+rVV10": [0.14, 0.79, 3.8, 5.3, 6.3], "optB88-vdW": [0.02, 0.74, 4.4, 5.7, 6.7], "RPBE": [0.19, 0.9, 2.6, 4.3, 5.5], "bonds_at_the_saddle": "Si–F 1.75 Å", "log10_prefactor": 12.2}, {"step": "SiF2* + F* → SiF3*", "times": "3/2", "rev-vdW-DF2": [-0.02, 0.38, 8.6, 9.3, 9.8], "r²SCAN+rVV10": [0.03, 0.45, 7.8, 8.6, 9.2], "optB88-vdW": [-0.07, 0.41, 8.2, 9.0, 9.5], "RPBE": [-0.19, 0.46, 7.7, 8.6, 9.2], "bonds_at_the_saddle": "F–Si 2.03 Å", "log10_prefactor": 12.6}, {"step": "SiF3* + F* → SiF4*", "times": "3/2", "note": "Its top is the highest of several saddles.", "rev-vdW-DF2": [0.97, 1.8, -6.9, -3.6, -1.3], "r²SCAN+rVV10": [1.02, 1.93, -8.3, -4.7, -2.2], "optB88-vdW": [0.98, 1.78, -6.8, -3.5, -1.1], "RPBE": [0.93, 2.09, -10.0, -6.1, -3.4], "bonds_at_the_saddle": "Si–F 1.79 Å", "log10_prefactor": 12.2}, {"step": "SiF4* → SiF4(g)", "times": "3/2", "rev-vdW-DF2": [0.22, 0.22, 13.0, 13.1, 13.1], "r²SCAN+rVV10": [0.26, 0.26, 12.5, 12.8, 13.0], "optB88-vdW": [0.29, 0.29, 12.3, 12.6, 12.8], "RPBE": [-0.08, 0.0, 13.0, 13.1, 13.1], "log10_prefactor": 15.0}, {"step": "Mo* → Mo(s)", "reaction_energy_eV": {"rev-vdW-DF2": -0.7, "r²SCAN+rVV10": -0.64, "optB88-vdW": -0.71, "RPBE": -0.48}}]}, {"dose": "SiH3CH3", "sum": "Mo(s) + 7/2 SiH3CH3(g) → MoSi2(s) + 21/4 H2(g) + 7/2 CH3(g) + 3/2 Si*", "steps": [{"step": "SiH3CH3(g) → SiH3CH3*", "times": "7/2", "rev-vdW-DF2": [-0.32, 0.0, 5.1, 5.0, 5.0], "r²SCAN+rVV10": [-0.32, 0.0, 5.1, 5.0, 5.0], "optB88-vdW": [-0.38, 0.0, 5.1, 5.0, 5.0], "RPBE": [0.14, 0.14, 1.5, 1.9, 2.3]}, {"step": "SiH3CH3* → SiH2CH3* + H*", "times": "7/2", "rev-vdW-DF2": [-1.07, 0.37, 8.4, 8.9, 9.3], "r²SCAN+rVV10": [-1.24, 0.36, 8.4, 9.0, 9.3], "optB88-vdW": [-1.06, 0.45, 7.5, 8.2, 8.7], "RPBE": [-1.1, 0.51, 6.9, 7.7, 8.3], "bonds_at_the_saddle": "Si–H 1.69 Å", "log10_prefactor": 12.2}, {"step": "SiH2CH3* → SiHCH3* + H*", "times": "7/2", "rev-vdW-DF2": [0.26, 8.9, 9.3, 9.6], "r²SCAN+rVV10": [-0.43, 0.24, 9.1, 9.5, 9.7], "optB88-vdW": [-0.26, 0.38, 7.6, 8.2, 8.7], "RPBE": [-0.14, 0.48, 6.6, 7.4, 8.0], "bonds_at_the_saddle": "Si–H 1.82 Å", "log10_prefactor": 11.6}, {"step": "SiHCH3* → SiCH3* + H*", "times": "7/2", "rev-vdW-DF2": [-0.26, 0.63, 6.6, 7.7, 8.5], "r²SCAN+rVV10": [-0.34, 0.66, 6.2, 7.4, 8.2], "optB88-vdW": [-0.17, 0.65, 6.3, 7.4, 8.3], "RPBE": [-0.31, 0.59, 7.0, 8.0, 8.8], "bonds_at_the_saddle": "Si–H 2.39 Å", "log10_prefactor": 13.2}, {"step": "SiCH3* → CH3* + Si*", "times": "7/2", "rev-vdW-DF2": [-0.4, 1.03, 2.2, 4.1, 5.4], "r²SCAN+rVV10": [-0.34, 1.13, 1.1, 3.1, 4.6], "optB88-vdW": [-0.42, 1.04, 2.1, 3.9, 5.3], "RPBE": [-0.43, 1.05, 2.0, 3.9, 5.2], "bonds_at_the_saddle": "C–Si 2.12 Å", "log10_prefactor": 13.1}, {"step": "CH3* → CH3(g)", "times": "7/2", "rev-vdW-DF2": [2.84, 2.84, -12.7, -7.7, -4.2], "r²SCAN+rVV10": [2.8, 2.8, -12.2, -7.3, -3.9], "optB88-vdW": [2.82, 2.82, -12.5, -7.5, -4.1], "RPBE": [2.48, 2.48, -8.9, -4.6, -1.5], "log10_prefactor": 17.3}, {"step": "1/2 Mo(s) + Si* → 1/2 MoSi2(s)", "times": "2", "reaction_energy_eV": {"rev-vdW-DF2": -0.72, "r²SCAN+rVV10": -0.85, "optB88-vdW": -0.66, "RPBE": -0.72}}, {"step": "2 H* → H2*", "times": "21/4", "rev-vdW-DF2": [0.98, 1.68, -3.9, -0.9, 1.2], "r²SCAN+rVV10": [1.19, 1.86, -5.8, -2.5, -0.1], "optB88-vdW": [1.0, 1.76, -4.7, -1.6, 0.6], "RPBE": [0.97, 1.75, -4.6, -1.5, 0.7], "bonds_at_the_saddle": "H–H 0.95 Å", "log10_prefactor": 13.8}, {"step": "H2* → H2(g)", "times": "21/4", "rev-vdW-DF2": [0.06, 0.06, 11.5, 11.4, 11.4], "r²SCAN+rVV10": [0.06, 0.06, 11.5, 11.5, 11.4], "optB88-vdW": [0.08, 0.08, 11.3, 11.3, 11.2], "RPBE": [-0.02, 0.0, 12.3, 12.1, 12.0], "log10_prefactor": 12.0}]}]}, "competing_reactions": {"fastest_steps_of_each_reactant_and_ligand": {"MoF6*": [{"step": "MoF6* → MoF5* + F*", "values": "as above"}, {"step": "MoF6* + SiH3* → MoF5* + SiH3F*", "note": "Its top is the highest of several saddles.", "rev-vdW-DF2": [-0.08, -5.0, -2.0, 0.1], "r²SCAN+rVV10": [-0.17, 1.85, -7.5, -4.1, -1.7], "optB88-vdW": [-0.03, 1.62, -5.0, -2.1, 0.1], "RPBE": [0.28, 1.68, -5.7, -2.6, -0.4], "bonds_at_the_saddle": "Mo–F 2.19 Å, F–Si 1.79 Å", "log10_prefactor": 12.2}, {"step": "MoF6* → MoF6(g)", "rev-vdW-DF2": [2.46, 2.46, -10.7, -6.3, -3.2], "r²SCAN+rVV10": [3.16, 3.16, -18.1, -12.4, -8.4], "optB88-vdW": [2.69, 2.69, -13.1, -8.3, -4.9], "RPBE": [1.92, 1.92, -4.9, -1.5, 0.8], "log10_prefactor": 15.3}], "SiH3CH3*": [{"step": "SiH3CH3* → SiH3CH3(g)", "rev-vdW-DF2": [0.32, 0.32, 11.8, 12.2, 12.4], "r²SCAN+rVV10": [0.32, 0.32, 11.8, 12.2, 12.4], "optB88-vdW": [0.38, 0.38, 11.1, 11.6, 12.0], "RPBE": [-0.14, 0.0, 13.0, 13.1, 13.1], "log10_prefactor": 15.0}, {"step": "SiH3CH3* → SiH2CH3* + H*", "values": "as above"}, {"step": "SiH3CH3* → SiH3* + CH3*", "rev-vdW-DF2": [-1.09, 1.24, -1.8, 0.4, 2.0], "r²SCAN+rVV10": [-1.25, 1.25, -1.9, 0.4, 2.0], "optB88-vdW": [-1.08, 1.35, -2.9, -0.5, 1.2], "RPBE": [-1.08, 1.48, -4.3, -1.6, 0.3], "bonds_at_the_saddle": "C–Si 2.22 Å", "log10_prefactor": 11.4}]}, "the_precursor_alone": {"about": "One dose and purge of the precursor on the clean face at 400 °C, in rev-vdW-DF2's simulation.", "gases_given_off_less_taken_up_per_nm2": {"MoF6(g)": -42, "MoF5(g)": 38, "SiF4(g)": 10, "MoF4(g)": 0.79}, "left_on_each_nm2": {"F*": 19}, "one_of_its_routes": "MoF6(g) → MoF5(g) + F*", "steps": [{"step": "MoF6(g) → MoF6*", "values": "as above"}, {"step": "MoF6* → MoF5* + F*", "values": "as above"}, {"step": "MoF5* → MoF5(g)", "rev-vdW-DF2": [2.75, 2.75, -10.2, -5.3, -1.9], "r²SCAN+rVV10": [3.41, 3.41, -17.3, -11.1, -6.8], "optB88-vdW": [2.87, 2.87, -11.5, -6.4, -2.8], "RPBE": [1.73, 1.73, 0.6, 3.7, 5.8], "log10_prefactor": 18.9}]}, "by_thermodynamics": {"about": "Each reactant's most favourable overall reaction by itself or with the film, whatever its rate, among the calculated solids and this network's gases, by rev-vdW-DF2's free energy at 300 °C.", "MoF6": {"reaction": "3/2 MoSi2(s) + MoF6(g) → 1/2 Mo5Si3(s) + 3/2 SiF4(g)", "electronic energy, and free energy at 200, 300 and 400 °C with each gas at 1 bar, in eV": {"rev-vdW-DF2": [-5.4, -5.75, -5.83, -5.9], "r²SCAN+rVV10": [-5.92, -6.27, -6.35, -6.42], "optB88-vdW": [-5.6, -5.95, -6.03, -6.1], "RPBE": [-5.25, -5.61, -5.68, -5.76]}, "agreement": "The functionals agree on the sign at 300 °C, where they differ by up to 0.67 eV, or 11% of its mean size."}, "SiH3CH3": {"reaction": "SiH3CH3(g) → SiC(s) + 3 H2(g)", "electronic energy, and free energy at 200, 300 and 400 °C with each gas at 1 bar, in eV": {"rev-vdW-DF2": [-0.01, -1.2, -1.38, -1.57], "r²SCAN+rVV10": [0.08, -1.11, -1.29, -1.48], "optB88-vdW": [0.03, -1.17, -1.35, -1.53], "RPBE": [0.6, -0.59, -0.77, -0.96]}, "agreement": "The functionals agree on the sign at 300 °C, where they differ by up to 0.61 eV, or 51% of its mean size."}}, "decomposition_in_the_gas": {"method": "Single points in Gaussian bases in our DFT code, on PBE0-D3(BJ) structures, for the single steps that a search with the learned potential OrbMol-v2 found likeliest. Saddles have transition-state theory's rates, and bonds that break without one a ceiling, from rejoining at every collision. The rates are for 10 Pa of the vapour in 100 Pa of N2, and are forward ones alone, so less is lost where the products rejoin. Surfaces, chains and routes of several steps aren't counted, and can be far faster. Against 5 measured rates of silanes' and aluminium alkyls' eliminations at high pressure, the rates were off by a mean factor of 18.1 in ωB97M-V, 19.8 in PBE0-D3(BJ) and 86.0 in r²SCAN-D4. As free-energy barriers, in ωB97M-V, 8 differences between them of over 0.2 eV (0.68 on average) were 29% off, and 100% had the right sign. So ωB97M-V missed our pass mark (tenfold, with differences under 50% off and 85% right in sign). No transition metal's rate was checked, nor the slowing at low pressure. These rates aren't in the simulation.", "MoF6": {"fastest_at_400_°C": "MoF6 → MoF5 + F", "log10 of a ceiling on the calculated channels' forward rate per second at 200, 300 and 400 °C": {"ωB97M-V": [-19.4, -12.8, -8.2], "PBE0-D3(BJ)": [-20.0, -13.2, -8.6], "r²SCAN-D4": [-26.0, -18.2, -12.8], "ωB97M(2)": [-21.4, -14.5, -9.6], "CCSD(T)": [-19.9, -13.2, -8.6]}}, "SiH3CH3": {"fastest_at_400_°C": "SiH3CH3 → SiHCH3 + H2", "doubts": ["This molecule is one of the check's. At 915 °C and high pressure, ωB97M-V's rate for single molecules is 1.8 times too slow."], "log10 of the calculated channels' forward rate per second at 200, 300 and 400 °C": {"ωB97M-V": [-14.1, -9.2, -5.7], "PBE0-D3(BJ)": [-12.9, -8.2, -4.9], "r²SCAN-D4": [-12.6, -7.9, -4.7], "ωB97M(2)": [-15.1, -10.0, -6.4], "CCSD(T)": [-14.6, -9.5, -6.0]}}}}, "simulated_growth": {"about": "Simulated every 25 °C. Growth is the metal's atoms a nm² in the last cycle, and counts from 0.15. It's unlimited, as in chemical vapour deposition, if it's over 30 or if a dose of the precursor by itself still deposits over a quarter as much after 200 to 1,900 s of it, on the shared steps, which lack any traps or routes that this cycle's add. That deposit may then still be changing, by tenfold or more. What one reactant deposits otherwise is named at about that share, and etching is a net loss of the metal. Such rates assume an endless supply of gas. Self-limited growth needn't be saturated, since the cycle may clear the residues that stop a reactant by itself. A window is where growth is self-limited, the metal's share of the deposit is within 9 at.% of the film's, the precursor doesn't go on depositing with its residues, and no foreign solid is named. One is named only if it's favoured at the end of every dose (in unlimited growth, of the precursor's), among the elements and the incomplete set of compounds, nearly all binary, that were calculated. The face also has to hold over one atom a nm² of each of its foreign elements, even if only in whole ligands, so a solid may be favoured within a window too. Of several, the one that gains most for each of its atoms is named, though another may be more stable. All four functionals put every checked deposition from a halide, a carbonyl or RuO4 too far uphill, by about half of its enthalpy's mean size, so a lack of growth, or etching, may be false even where they agree.", "doubt": "In rev-vdW-DF2 at 275 to 400 °C a dose converts or removes nearly all of the main solid in the one layer within reach, so with a deeper reach it might go on. Near or below the simulated amounts of CHC*, F* and Si*, DFT's layers rebuild the face or react, so their saturation is unsure, and a real face may go on reacting. Whether rev-vdW-DF2 has a window rests on which adsorbates are assumed to crowd each other.", "rev-vdW-DF2": {"outcomes": {"50 to 125 °C": "no growth of MoSi2", "150 to 250 °C": "self-limited growth, off the film's composition", "300 to 375 °C": "self-limited growth; a dose converts or removes nearly all of the main solid within reach, so the amounts may depend on that assumed depth", "400 to 425 °C": "self-limited growth, with solid C favoured; a dose converts or removes nearly all of the main solid within reach, so the amounts may depend on that assumed depth", "450 to 650 °C": "self-limited growth; a dose converts or removes nearly all of the main solid within reach, so the amounts may depend on that assumed depth"}, "°C": [100, 150, 200, 250, 300, 350, 400], "Mo in a cycle": [0, 0.4, 0.91, 1.1, 1.6, 3.4, 4.5], "Si in a cycle": [-0.03, 0, 0, 0.43, 3.2, 6.8, 9.0], "Mo from the precursor alone": [0, 0, 0, 0, 0, 0, 0], "still_changing_in_the_last_cycle": "100 °C", "where_the_film_loses_almost_only_Si,_which_can't_last": "75 and 125 °C", "at_125_°C_where_the_cycles_give_no_growth": {"left_on_each_nm2": {"F*": 16, "H*": 9.7, "SiF2CH3*": 2.3, "SiF3*": 0.86}, "most_limiting_step": "SiH3CH3* → SiH2CH3* + H*, in the dose and purge of SiH3CH3. Its barrier on the bare face is 0.37 eV. Made ten times faster both ways, it raises the growth a few cycles later from 0.0017 to 0.0052, the most of 18 tried that pile up no residue. Over the last 20 of 200 more cycles the mean growth is 0.0073 with that haste, and 0.0023 without."}}, "r²SCAN+rVV10": {"outcomes": {"50 to 75 °C": "no growth of MoSi2, with solid MoF3 favoured", "100 to 150 °C": "no growth of MoSi2", "175 to 275 °C": "self-limited growth, off the film's composition", "300 °C": "self-limited growth, off the film's composition; a dose converts or removes nearly all of the main solid within reach, so the amounts may depend on that assumed depth", "325 to 650 °C": "self-limited growth; a dose converts or removes nearly all of the main solid within reach, so the amounts may depend on that assumed depth"}, "°C": [100, 150, 200, 250, 300, 350, 400], "Mo in a cycle": [0, 0, 0.7, 1.7, 2.4, 3.3, 3.6], "Si in a cycle": [-0.023, -0.015, 0, 0.025, 1.5, 6.6, 7.2], "Mo from the precursor alone": [0, 0, 0, 0, 0, 0, 0], "still_changing_in_the_last_cycle": "100 to 125 °C", "where_the_film_loses_almost_only_Si,_which_can't_last": "75 and 150 °C", "at_150_°C_where_the_cycles_give_no_growth": {"left_on_each_nm2": {"F*": 17, "H*": 9.7, "SiF2CH3*": 1.2, "SiF3*": 0.43}, "most_limiting_step": "SiH3CH3* → SiH2CH3* + H*, in the dose and purge of SiH3CH3. Its barrier on the bare face is 0.36 eV. Made ten times faster both ways, it raises the growth a few cycles later from 3.4e-05 to 0.1, the most of 27 tried that pile up no residue. Over the last 20 of 200 more cycles the mean growth is 0.11 with that haste, and 5e-05 without."}}, "optB88-vdW": {"outcomes": {"50 to 150 °C": "no growth of MoSi2", "175 to 275 °C": "self-limited growth, off the film's composition", "300 °C": "self-limited growth, off the film's composition; a dose converts or removes nearly all of the main solid within reach, so the amounts may depend on that assumed depth", "325 to 650 °C": "self-limited growth; a dose converts or removes nearly all of the main solid within reach, so the amounts may depend on that assumed depth"}, "°C": [100, 150, 200, 250, 300, 350, 400], "Mo in a cycle": [0, 0.14, 1.1, 1.3, 2.1, 3.9, 4.5], "Si in a cycle": [-0.0059, 0, 0, 0, 2.1, 7.8, 9.1], "Mo from the precursor alone": [0, 0, 0, 0, 0, 0, 0], "where_the_film_loses_almost_only_Si,_which_can't_last": "75 to 125 °C", "at_150_°C_where_the_cycles_give_no_growth": {"left_on_each_nm2": {"F*": 16, "H*": 9.7, "SiF2CH3*": 2.1}, "most_limiting_step": "SiH3CH3* → SiH2CH3* + H*, in the dose and purge of SiH3CH3. Its barrier on the bare face is 0.45 eV. Made ten times faster both ways, it raises the growth a few cycles later from 0.14 to 0.33, the most of 12 tried that pile up no residue. Over the last 20 of 200 more cycles the mean growth is 0.33 with that haste, and 0.14 without."}}, "RPBE": {"outcomes": {"50 to 400 °C": "no growth of MoSi2", "425 to 475 °C": "etching", "500 to 650 °C": "etching; a dose converts or removes nearly all of the main solid within reach, so the amounts may depend on that assumed depth"}, "°C": [100, 150, 200, 250, 300, 350, 400], "Mo in a cycle": [0, 0, 0, 0, 0, 0, -0.073], "Si in a cycle": [-0.025, -0.046, 0, -0.0059, -0.079, 0, -0.15], "Mo from the precursor alone": [0, 0, 0, 0, 0, 0, 0], "still_changing_in_the_last_cycle": "100 °C", "where_the_film_loses_almost_only_Si,_which_can't_last": "75, 125 to 175 and 250 to 300 °C", "at_400_°C_where_the_cycles_give_no_growth": {"left_on_each_nm2": {"F*": 13}}}, "rev-vdW-DF2, if every adsorbate crowds every other": {"50 to 275 °C": "no growth of MoSi2", "300 to 350 °C": "no growth of MoSi2, with solid MoF3 favoured", "375 °C": "no growth of MoSi2", "400 °C": "no growth of MoSi2, with solid MoF3 favoured", "425 °C": "no growth of MoSi2", "450 to 475 °C": "self-limited growth", "500 to 625 °C": "no growth of MoSi2", "650 °C": "etching"}, "rev-vdW-DF2, if a metal atom can join or leave the film with one halogen, as at a kink": {"50 to 125 °C": "no growth of MoSi2", "150 to 250 °C": "self-limited growth, off the film's composition", "275 °C": "self-limited growth, off the film's composition; a dose converts or removes nearly all of the main solid within reach, so the amounts may depend on that assumed depth", "300 to 375 °C": "self-limited growth; a dose converts or removes nearly all of the main solid within reach, so the amounts may depend on that assumed depth", "400 to 425 °C": "self-limited growth, with solid C favoured; a dose converts or removes nearly all of the main solid within reach, so the amounts may depend on that assumed depth", "450 to 650 °C": "self-limited growth; a dose converts or removes nearly all of the main solid within reach, so the amounts may depend on that assumed depth"}}, "one_simulated_cycle": {"about": "Cycle 4 of rev-vdW-DF2's simulation at 350 °C, on each nm². Only the largest amounts are given.", "doses": [{"dose": "MoF6", "gases_given_off_less_taken_up": {"MoF6(g)": -66, "MoF5(g)": 62, "SiF4(g)": 17, "C2H2(g)": 1.3, "MoF4(g)": 0.65, "CH3(g)": 0.28, "C2H4(g)": 0.2}, "left_after_its_purge": {"F*": 16, "H*": 0.14}, "change_in_solids": {"MoSi2(s)": -5.0, "Mo(s)": 4.3, "Mo3Si(s)": 1.4}}, {"dose": "SiH3CH3", "gases_given_off_less_taken_up": {"H2(g)": 57, "SiH3CH3(g)": -30, "CH3(g)": 14, "SiF2(g)": 4.2, "C2H2(g)": 3.3, "SiF3CH3(g)": 2.3, "C2H4(g)": 2.1}, "left_after_its_purge": {"Si*": 8.1, "CH*": 2.1, "H*": 0.98, "CHC*": 0.4, "CH3*": 0.31}, "change_in_solids": {"MoSi2(s)": 8.4, "Mo(s)": -4.3, "Mo3Si(s)": -1.4}}]}, "simulated_window_up_to_400_°C": {"rev-vdW-DF2": "300 to 375 °C", "r²SCAN+rVV10": "325 to 400 °C", "optB88-vdW": "325 to 400 °C", "RPBE": "none", "agreement": "The functionals disagree on whether there is one.", "rev-vdW-DF2, if every adsorbate crowds every other": "none", "rev-vdW-DF2, if a metal atom can join or leave the film with one halogen, as at a kink": "300 to 375 °C", "caveat": "Within rev-vdW-DF2's window, a long dose of the precursor by itself favours solid MoF3. It might go on decomposing on that solid, which the model can't show, so a real window may end far lower.", "solids_within_a_cycle": "At 350 °C rev-vdW-DF2 favours solid SiC after SiH3CH3, by 0.69 eV an atom. The model keeps such atoms on top, for another dose to remove, so a real film may be less pure, or that solid.", "self-limited growth, without the window's other conditions": {"rev-vdW-DF2": "150 to 400 °C", "r²SCAN+rVV10": "175 to 400 °C", "optB88-vdW": "175 to 400 °C", "RPBE": "none"}}}